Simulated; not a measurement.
{"formula": "MgIn2", "space_group": "P2/m", "property": "relaxed structure and formation energy", "method": {"name": "r²SCAN", "program": "dft", "known_error": "On alloys and other crystals with few anions or none in our tests, it missed measured formation enthalpies by 0.05 eV per atom and volumes by 1.5% on average. Its competing phases and elements may have used any of our builds. Put on one zero, their energies agreed within 0.13 meV per atom in nine of ten, but about one magnetic run in fifty ended in another state."}, "notes": ["A learned potential took the relaxation's first steps, and DFT finished it. No distortion of lower symmetry was looked for, except any that an order of spins or orbitals brings, so the crystal may be unstable against one.", "The hull is built from a list of measured and predicted phases of these elements, in the same method. Most of those were relaxed by a learned potential and then loosely by DFT, which in a few left the potential's cell as it was.", "The states at the Fermi level are averaged over about 0.1 eV.", "A label such as In1 counts that element's sites, in the structure's order.", "The formation energy is relative to hcp Mg and tetragonal In."], "caution": "Some of these results are doubtful; see the notes after them.", "structure": {"cell": {"a": 4.604, "b": 4.445, "c": 7.332, "beta": 108.02}, "sites": [["Mg", "2m", 0.3346, 0, 0.6709], ["In", "1a", 0, 0, 0], ["In", "1e", 0.5, 0.5, 0], ["In", "2n", 0.1741, 0.5, 0.3449]], "relaxed_in": "r²SCAN", "before_relaxation": {"source": "a calculated one from the Alexandria database", "space_group": "P2/m", "cell": {"a": 4.617, "b": 4.598, "c": 7.266, "beta": 106.95}, "sites": [["Mg", "2m", 0.3303, 0, 0.6702], ["In", "1a", 0, 0, 0], ["In", "1e", 0.5, 0.5, 0], ["In", "2n", 0.1749, 0.5, 0.3421]]}}, "values": {"formation_energy_eV_per_atom": -0.089, "energy_above_hull_meV_per_atom": 17, "cohesive_energy_eV_per_atom": 2.26, "band_gap_eV": 0.0, "states_at_fermi_level_per_eV_per_atom": 0.39, "unenhanced_sommerfeld_coefficient_mJ_per_K2_per_mol_of_atoms": 0.92, "density_g_per_cm3": 5.91, "volume_Å3_per_atom": 23.78, "magnetic_order": "none", "dimensions_of_bonding": 3, "is_polar": false, "nearest_neighbours_Å": {"In–In": 3.16, "Mg–In": 3.18}, "neighbours": {"Mg": "10 In at 3.18 to 3.26 Å and 2 Mg at 3.31 and 3.32 Å [cuboctahedron]", "In1": "8 In (4 at 3.20 and 4 at 3.27 Å) and 4 Mg (2 at 3.24 and 2 at 3.26 Å) [cuboctahedron]", "In2": "4 Mg at 3.19 Å and 8 In (4 at 3.20, 2 at 3.32 and 2 at 3.34 Å) [cuboctahedron]", "In3": "6 In at 3.16 to 3.34 Å and 6 Mg (2 at 3.18 and 4 at 3.20 Å) [cuboctahedron]"}, "lowest_mixture_of_other_formulas": [{"formula": "Mg2In5", "space_group": "P4/mbm", "share_of_atoms": 0.667, "formation_energy_eV_per_atom": -0.096, "structure_is_by_analogy": true}, {"formula": "Mg3In4", "space_group": "Cmmm", "share_of_atoms": 0.333, "formation_energy_eV_per_atom": -0.123, "structure_is_by_analogy": true}], "energy_above_that_mixture_meV_per_atom": 17}, "notes_on_the_results": {"notes": ["The crystal's structure is within 0.1 Å of space group Cmmm.", "Another structure of this formula, one built by analogy with a form of MgAl₂, in space group I4_1/amd, lies 2 meV per atom above the crystal, which counts as a tie, and has nearly the same volume.", "No moments survive from a start with parallel spins."]}, "run_times": {"relaxation_and_ground_state": ["The learned potential PET-MAD, first guess at the structure, which DFT may not use (6 atoms): 10 s on 4 vCPUs (AMD EPYC).", "r²SCAN single point, 3 runs (6 atoms): from 7 s (216 k-points, light settings) to 11 s (216 k-points, spin-polarised, light settings) on 4 vCPUs (AMD EPYC), summing to 29 s.", "r²SCAN relaxation, 2 runs (6 atoms): 17 s (270 k-points, 10 steps) and 19 s (640 k-points, 8 steps) on 16 vCPUs (AMD EPYC).", "r²SCAN single point with band energies (6 atoms, 288 k-points, bands at 420 k-points): 10 s on 16 vCPUs (AMD EPYC).", "Together these used 15 vCPU-minutes."]}}